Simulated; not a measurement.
{"formula": "GaS", "space_group": "P6_3/mmc", "property": "point defect", "of": {"defect": "O on S's site"}, "method": {"name": "HSE06 supercell at one k-point, with the atoms held where r²SCAN+rVV10 left them after a search in PBEsol, and corrected for its size", "program": "VASP 6.6.1, with our DFT code for the band gap and the permittivities, and pydefect 0.10.1 for the correction", "known_error": "This sort of defect wasn't checked systematically, but donors' levels deeper than 0.1 eV were 0.3 eV from measured ones on average, and anion vacancies' 0.5 eV."}, "notes": ["Charges from +2 to −2 were calculated, in a supercell of 56 atoms whose images lie 9.5 Å apart. There, at one mean-value k-point, away from Γ, VASP relaxed 15 defect structures with PBEsol, and then, with r²SCAN+rVV10, the best at each charge that the defect held. A relaxation stops, often at its first step in the second functional, once it is predicted to gain under 4 meV more in the first or 8 meV in the second, and that gain is counted. One that runs out of steps may have up to 50 meV left. The size correction (after Kumagai and Oba) uses a static permittivity of 5.3 to 9.4 by axis.", "An electron that might trap itself beside it wasn't sought.", "The remaining notes are on the crystal's structure and ground state.", "The gap in r²SCAN+rVV10 is typically 20 to 30% too narrow, by our tests."], "caution": "Some of these results are doubtful; see the notes after them.", "values": {"stable_charges": null, "transition_levels": null}, "structure": {"cell": {"a": 3.579, "c": 15.566}, "sites": [["Ga", "4f", "1/3", "2/3", 0.1717], ["S", "4f", "1/3", "2/3", 0.6029]], "relaxed_in": "r²SCAN+rVV10", "starting_structure": "a measured one from the Crystallography Open Database"}, "ground_state": {"method": "r²SCAN+rVV10", "program": "our DFT code", "energy_above_hull_meV_per_atom": 0, "magnetic_order": "none"}, "notes_on_the_results": {"notes": ["VASP then ran HSE06 on three of the defect's structures and on the perfect cell, with the atoms held. Those are the states that were stable in r²SCAN or might become so, and the hybrid hasn't tested any other charge. The valence-band top is the perfect cell's highest level, moved by r²SCAN's step from its k-point to the true top, and the gap of 2.3 eV is HSE06's by our DFT code.", "Its levels in HSE06 aren't settled, since not every run finished soundly.", "Counting from the valence-band top, the study from r²SCAN+rVV10's energies, in the same gap, has no level in the gap.", "These further numbers aren't settled. HSE06 has only a state at a charge of 0, and so no level."]}, "run_times": {"this_property": ["Our DFT code, r²SCAN single point, 2 runs (8 atoms): 5 s (98 k-points) and 7 s (363 k-points) on 4 vCPUs (AMD EPYC).", "Our DFT code, r²SCAN single point with band energies, 3 runs (8 atoms): from 6 s (98 k-points, bands at 8 k-points) to 8 s (98 k-points, bands at 53 k-points) on 4 vCPUs (AMD EPYC), summing to 21 s.", "Our DFT code, HSE06 single point with band energies (8 atoms, 98 k-points, bands at 2 k-points): 27 s on 16 vCPUs (AMD EPYC).", "Our DFT code, r²SCAN DFPT Γ-point phonons, permittivity and Born charges with their ground state (8 atoms, 128 k-points, further k-points of its own for the field's response): 23 s on 16 vCPUs (AMD EPYC).", "pydefect, finite-size charge corrections, 16 runs: 2 to 3 s each on 4 vCPUs (AMD EPYC), summing to 35 s.", "Its runs, timed or not, include those on the perfect crystal, and the semilocal search for the defect's structures."]}}